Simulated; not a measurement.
{"property": "core-level binding energies and their shifts (XPS)", "surface": "bare NiAl(110)", "species": "SiF2 (silicon difluoride), adsorbed whole. Its Si is bonded to 2 Ni of the surface.", "structure_from": "r²SCAN+rVV10 in our DFT code relaxed it, after a search with a learned potential. It's the lowest structure found in which the adsorbate stays whole, and its reactions, which may lead lower, weren't searched for. In that functional it lies at -2.54 eV from the clean slab and the free adsorbate.", "series": ["Core levels after adsorption of SiF2 on bare silicides and aluminides, changing the compound"], "slab": "The slab was cut from the bulk crystal, with 4 atomic layers. The lowest 2 are held at the bulk's places. Here its cell has 32 Ni, 32 Al, Si and 2 F in all, on 0.92 nm², which makes 1.08 of the added species per nm².", "definition": "A binding energy is the energy that takes one electron out of that atom's core shell, with the other electrons relaxed and the nuclei held, as in the main line of an X-ray photoelectron spectrum (XPS). It counts from the Fermi level. For a shift from a gas, the clean face's work function is added. A shift is this line less the other, so that a positive one is a higher binding energy. Its initial-state part is the change in the depth of the shell's Kohn–Sham level without a hole, and its final-state part is the rest, which is negative where the hole is better screened. Satellites, multiplets and vibrations are left out.", "method": "Plane-wave PAW DFT in VASP 6.6.1, in r²SCAN, RPBE and PBEsol, all on that one structure, with a cutoff of 450 eV, real-space projectors, Gaussian smearing of 0.15 eV, a Γ-centred 3×3 mesh, and the Coulomb kernel cut off across the vacuum. The PAW files are Ni, Al_GW, Si_GW and F. Each energy is the difference of two self-consistent total energies, with and without the hole (ΔSCF). The hole is spherical and has no spin, and the rest of the core is frozen. The runs have no spin. The electron goes to the Fermi level. Our own classical correction, for a charge and its mirror image with the calculated dipole, takes out the repulsion of the hole's periodic images. Charges are Bader's, from critic2, and count the hole's own. They're only a rough guide to a shift, since a hole makes its atom's basin swell, and the border between two atoms of one element moves easily. So a species' gain of Bader electrons overstates what the hole draws from the slab, most of all where its atom is bonded to the surface. A bond here is a distance within about 0.4 Å of the sum of two covalent radii.", "scale": "The calculation gives only differences, so each functional is made to match one measured line of each element, which no shift depends on: Si 2p3/2 at 107.1 eV in SiH4 gas (our estimate from the 107.3 eV that Ozaki et al., 2016 give for Si 2p, which we take for the doublet's centre); F 1s at 694.31 eV in HF gas (as given by Beach, 1985); Ni 2p3/2 at 852.8 eV from the Fermi level in NiAl (as given by Hsu et al., 1988); Al 2p3/2 at 72.7 eV from the Fermi level in aluminium (as given by Preobrajenski et al., 2021).", "known_errors": "Our lab check was on faces of metals, clean and with atoms or small molecules. r²SCAN missed 19 measured shifts of the substrate's own top atoms by 0.07 eV on average, or 20% of their mean size (RPBE by 0.06 eV and PBEsol by 0.06 eV), and by 0.1 at most, and had the right sign in 15 of the 15 of 0.2 eV or more. It missed 34 binding energies by 0.20 eV on average, or 0.05% (RPBE by 0.26 eV and PBEsol by 0.27 eV), and by 0.7 at most. In a change of those from one species or surface to another it missed by 0.29 eV, or 23% of the changes' mean size. That met our own marks. It had no case like this one, with such a species on this sort of substrate, so these values' errors may be larger. The scale of Al is set in a metallic crystal, and carries over to other materials less well. On such scales r²SCAN's binding energies of gases were off from measurements by -0.1 to +0.1 eV for Sn, -1.2 to -0.3 eV for Ti, -1.1 to -0.3 eV for Cr, +0.3 to +0.4 eV for Fe and +0.2 to +0.9 eV for Co (at most 0.3%), and no other element was tested. A distance between such a line and another element's has that error too, and shifts between like compounds should be surer. On the molecules by which we chose the PAW files, r²SCAN's shifts differed on average from those of all-electron PySCF, whose whole core relaxes, by 0.18 eV for Si (7%; 6 molecules; 0.11 eV in the final-state part alone), 0.03 eV for F (3%; 8 molecules; 0.01 eV in the final-state part alone), 0.08 eV for Ni (8%; 3 molecules; 0.23 eV in the final-state part alone) and 0.15 eV for Al (6%; 6 molecules; 0.09 eV in the final-state part alone). In tests on Al, Cu or Ru, a line moved by 0.02 eV on average and 0.07 at most with the holes twice as far apart, at the same coverage (6 holes, in PBEsol); by 0.01 eV on average and 0.02 at most with a finer k-mesh (6 holes, in PBEsol); by 0.04 eV on average and 0.14 at most with a cutoff of 600 eV and exact projectors (6 holes, in r²SCAN). At the top of a tall species the holes' distance moved one by 0.11 eV. No thicker slab of a metal was tested. No shift of a surface species from a free molecule was checked against measurements, and such a one also has the error of the face's vacuum level. The lines are for this coverage, and include the field of the species in the other cells. In three PBEsol tests outside metals, a quarter of the coverage moved a line by 0.14 to 0.37 eV, or 14 to 27% of the species' change to the vacuum level. A line also depends on its structure: bonds 0.02 Å shorter moved one molecule's Hf 4f by 0.22 eV.", "substrate": {"about": "Its own lines are of a hole in a supercell of 128 atoms of the bulk crystal, at the slab's calculated lattice. The scales' crystals have lattices of their own, so even a pure metal's line can differ a little from the one that sets its scale.", "binding_energy_eV": {"Ni 2p3/2": {"r²SCAN": 852.87, "RPBE": 852.87, "PBEsol": 852.87}, "Al 2p3/2": {"r²SCAN": 72.42, "RPBE": 72.48, "PBEsol": 72.46}}, "clean_face's_work_function_eV": {"r²SCAN": 4.83, "RPBE": 4.62, "PBEsol": 4.81}, "work_function_with_the_species_in_r²SCAN_eV": 5.22}, "lines": [{"line": "Si 2p3/2", "atom": "Si1", "which_is": "Si in SiF2, bonded to 2 F, and to 2 Ni of the surface", "atoms_like_it_with_itself": 1, "bond_lengths_ang": {"F": [1.6, 1.6], "surface Ni": [2.24, 2.24]}, "height_over_the_clean_face's_outermost_heavy_atom_ang": 1.7, "binding_energy_eV": {"r²SCAN": 100.92, "RPBE": 100.9, "PBEsol": 100.94}, "shifts": [{"from": "free SiF2's Si bonded to 2 F", "eV": {"r²SCAN": -4.46, "RPBE": -4.52, "PBEsol": -4.43}, "initial-state_part_in_r²SCAN_eV": 0.14, "final-state_part_in_r²SCAN_eV": -4.6}], "in_r²SCAN": {"bader_charge_without_and_with_the_hole_e": [1.77, 1.17], "species'_gain_of_bader_electrons_with_the_hole": 1.45, "correction_for_the_hole's_images_already_included_eV": 0.0}}, {"line": "F 1s", "atom": "F2", "which_is": "F in SiF2, bonded to Si", "atoms_like_it_with_itself": 2, "bond_lengths_ang": {"Si": [1.6]}, "height_over_the_clean_face's_outermost_heavy_atom_ang": 2.7, "binding_energy_eV": {"r²SCAN": 685.5, "RPBE": 685.44, "PBEsol": 685.51}, "shifts": [{"from": "free SiF2's F bonded to Si", "eV": {"r²SCAN": -2.89, "RPBE": -2.99, "PBEsol": -2.9}, "initial-state_part_in_r²SCAN_eV": -0.13, "final-state_part_in_r²SCAN_eV": -2.76}], "in_r²SCAN": {"bader_charge_without_and_with_the_hole_e": [-0.86, -0.08], "species'_gain_of_bader_electrons_with_the_hole": 0.83, "correction_for_the_hole's_images_already_included_eV": -0.07}}, {"line": "Ni 2p3/2", "atom": "Ni3", "which_is": "surface Ni bonded to 6 Al and 4 Ni, and to Si of the species", "atoms_like_it_with_itself": 2, "bond_lengths_ang": {"Al": [2.44, 2.5, 2.51, 2.51, 2.52, 2.52], "Ni": [2.68, 2.86, 2.86, 2.95], "species Si": [2.24]}, "height_over_the_clean_face's_outermost_heavy_atom_ang": -0.1, "binding_energy_eV": {"r²SCAN": 853.2, "RPBE": 853.15, "PBEsol": 853.13}, "shifts": [{"from": "the substrate's own line", "eV": {"r²SCAN": 0.32, "RPBE": 0.28, "PBEsol": 0.26}, "initial-state_part_in_r²SCAN_eV": 0.3, "final-state_part_in_r²SCAN_eV": 0.02}], "in_r²SCAN": {"bader_charge_without_and_with_the_hole_e": [-1.65, -0.87], "correction_for_the_hole's_images_already_included_eV": 0.0}}], "agreement_of_the_functionals": {"shifts_whose_sign_they_agree_on": 3, "shifts_whose_sign_they_disagree_on": 0, "their_mean_span": "0.08 eV, or 3% of the shifts' mean size"}, "clean_face's_top_atoms'_binding_energies_in_r²SCAN_eV": ["Ni bonded to 6 Al and 4 Ni, 0.2 Å deep: 852.50", "Ni bonded to 8 Al and 6 Ni, 2.1 Å deep: 852.83"], "structure": {"about": "In Å, with z along the outward normal. The atoms with lines are numbered, and the rest of the species and the slab's nearest atoms follow.", "cell_ang": [[11.43, 0.0, 0.0], [-5.715, 8.082, 0.0], [0.0, 0.0, 19.0]], "atoms": ["Si1 0.00 0.00 0.00", "F2 -0.02 -1.23 1.03", "Ni3 1.34 0.00 -1.79", "F 0.02 1.23 1.03", "Ni -1.34 0.00 -1.79", "Al 0.00 0.00 -3.83", "Al 2.85 0.00 -3.79", "Al 2.84 -2.01 -1.70", "Al 2.84 2.01 -1.70", "Al 0.00 -2.13 -1.79", "Al 0.00 2.14 -1.79", "Ni 1.43 -2.00 -3.83", "Ni 1.43 2.01 -3.83", "Ni 4.29 0.00 -1.90"]}, "run_times": ["the ground state of a slab in VASP, in PBEsol and then RPBE and then r²SCAN (67 atoms): 817 s on 16 vCPUs (AMD EPYC).", "a core hole of a slab in VASP, in PBEsol and then RPBE and then r²SCAN, 3 runs (67 atoms): 705 to 1,039 s each on 16 vCPUs (AMD EPYC, Intel Xeon)."]}